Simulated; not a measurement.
{"step": "HCOOH* + O* → HCOO* + OH*", "face": "Ru(10-15)", "about": "Part of a network of reactions for the thermal atomic layer deposition of Ru on itself. The slab was cut from the crystal at rev-vdW-DF2's lattice (a = 2.711, c = 4.276 Å), and is 7.2 Å thick, with its lowest 50% of atoms held. It has narrow (0001) terraces, between steps of both close-packed sorts. In rev-vdW-DF2's tests of this slab with Cl, CO and an adatom, a finer k-mesh than the energies' moved an energy of adsorption by up to 0.01 eV (0.6%), a wider cell (where the site was the same) by 0.01 eV (0.6%), and more held layers by 0.13 eV (7.0%), where the percentages are of those energies' mean size.", "method": "Plane-wave PAW DFT in our DFT code. rev-vdW-DF2 made the structures and vibrations, from starts that learned potentials proposed, and r²SCAN+rVV10, optB88-vdW and RPBE are single points on those structures. optB88-vdW is close kin to rev-vdW-DF2, so their agreement shows little, and RPBE has no dispersion, so it binds large fragments too weakly. A star marks what is adsorbed. Each fragment is alone in its cell on a clean face, where a film that grows is crowded and rough. Energies are electronic, with no zero-point energy unless they say so. The slab is Ru80, with its lowest 40 atoms held, in a cell of 1.35 nm² by 25 Å, with a dipole correction. Its k-mesh is 2×2 shifted for structures and 3×3 for energies, which are extrapolated from a Gaussian smearing of 0.2 eV. Each energy had a search for lower electronic states. rev-vdW-DF2's also tested for a magnet, and the other methods have spin only where it found one. Wavenumbers are with the slab held still, so by the reduced mass the stretch of a bond to one of its atoms is too low, by up to about half where that atom is much the lighter. Reactants and products are each at their lowest found, and apart, from runs that aren't among those timed here. Atoms count as bonded within 1.22 times the sum of their covalent radii plus 0.1 Å, and hollows of different stacking aren't told apart.", "search": "The learned potential PET-MAD began 18 scans and 40 guesses with the bonds half made, and refined the lowest, which it also tried at 24 other places. Another learned potential climbed from 32 copies of the lowest tops. DFT tried 2 of the lowest paths, and a lower one may exist. Moves between sites and conformers are taken to be faster than the step. One calculator jumped between all these structures, which is the likely cause of any warning on its trajectory's energy.", "known_errors": ["Against 15 barriers of small molecules on Ru, Rh, Ir and NiAl, derived from measurements (three are those of functionals that match molecular beams, one of them RPBE), the mean absolute error was 0.41 eV (46% of the mean size) in rev-vdW-DF2, 0.50 (55%) in r²SCAN+rVV10, 0.35 (39%) in optB88-vdW and 0.16 (18%) in RPBE. On average rev-vdW-DF2 put the 7 from the gas 0.56 eV (77%) too low, the 5 splittings on the surface 0.29 eV (31%) too low and the 3 recombinations 0.28 eV (22%) too high. In rev-vdW-DF2, 29 differences between them of over 0.2 eV (0.87 on average) were 58% off, and 86% had the right sign. So rev-vdW-DF2 missed our pass mark (0.2 eV and 25%, with differences under 50% off and 85% right in sign). RPBE met it. Trends between faces are barely tested. No measured case had a halogen, a precursor or a large ligand, or was on Mo or a silicide.", "A random 162 steps were searched again on PET-MAD alone, about three times as hard and from another seed. In rev-vdW-DF2 its top was over 0.1 eV lower (about 14% of a typical barrier) in 24, and that much higher in 11. Only 10 of the lower ones were converged saddles that lead to the products, and those were at most 0.5 eV lower.", "As a test of the program alone, VASP made r²SCAN+rVV10 single points on the same structures for 1099 steps of smaller fragments without spin. Its barriers differed from our DFT code's by a mean 0.004 eV (0.6% of their mean size), and by at most 0.03."], "outcome": "The top is a saddle that was converged on DFT's forces, with a negative curvature along its mode. DFT relaxations from its two sides gave the structures before and after it. Those could stop at 0.05 eV/Å, so either may be a shelf and no true minimum.", "top_above_the_reactants_eV": {"rev-vdW-DF2": 0.4, "r²SCAN+rVV10": 0.47, "optB88-vdW": 0.36, "RPBE": 0.4, "range": "0.11 eV, 27% of their mean size (0.11 eV without RPBE)"}, "reaction_energy_eV": {"rev-vdW-DF2": -0.86, "r²SCAN+rVV10": -0.88, "optB88-vdW": -0.93, "RPBE": -1.0, "range": "0.14 eV, 15% of their mean size (0.07 eV without RPBE)", "signs": "agree"}, "rates": {"about": "By transition-state theory, at kT/h over the highest in free energy of the top and the two sides, with no tunnelling, diffusion or count of equivalent paths. Where two fragments meet, a constant is per site, and is to be multiplied by both coverages. The adsorbate's atoms vibrate harmonically on a rigid slab, with imaginary modes and those under 50 cm⁻¹ raised to that, which understates the entropy of what is loosely bound.", "°C": [200, 300, 400], "forward": {"rev-vdW-DF2_zero_point_change_to_the_top_eV": -0.08, "rev-vdW-DF2_prefactor_over_the_top_at_300_°C_per_s": "1.0e+13", "log10_rate_constant_per_s": {"rev-vdW-DF2": [9.6, 10.2, 10.6], "r²SCAN+rVV10": [8.9, 9.6, 10.1], "optB88-vdW": [10.0, 10.5, 10.9], "RPBE": [9.6, 10.2, 10.7], "range": [1.1, 0.9, 0.8], "range_without_RPBE": [1.1, 0.9, 0.8]}}, "backward": {"rev-vdW-DF2_zero_point_change_to_the_top_eV": -0.09, "rev-vdW-DF2_prefactor_over_the_top_at_300_°C_per_s": "3.0e+12", "log10_rate_constant_per_s": {"rev-vdW-DF2": [0.0, 2.2, 3.7], "r²SCAN+rVV10": [-0.9, 1.4, 3.0], "optB88-vdW": [-0.3, 1.9, 3.5], "RPBE": [-1.5, 1.0, 2.7], "range": [1.5, 1.2, 1.0], "range_without_RPBE": [0.9, 0.8, 0.7]}}}, "in_rev-vdW-DF2": {"apart": {"HCOOH*": "O to 1 Ru (×2); C to 1 Ru", "O*": "O to 2 Ru", "OH*": "O to 2 Ru", "HCOO*": "O to 1 Ru (×2)"}, "along_the_path": {"before": {"eV_against_the_top_on_the_structures_mesh": 0.0, "parting_O4–H5_Å": 1.08, "forming_H5–O6_Å": 1.41, "bonded": "O to 2 Ru; O to 3 Ru"}, "top": {"eV_against_the_top_on_the_structures_mesh": 0.0, "parting_O4–H5_Å": 1.15, "forming_H5–O6_Å": 1.28, "bonded": "O to 2 Ru; O to 3 Ru"}, "after": {"eV_against_the_top_on_the_structures_mesh": -0.08, "parting_O4–H5_Å": 1.6, "forming_H5–O6_Å": 1.02, "bonded": "O to 2 Ru; O to 3 Ru"}}, "at_the_top": {"bonds_to_the_slab_Å": {"O1–Ru(s)": [2.2, 2.3], "O6–Ru(s)": [2.05, 2.09, 2.1]}, "own_bonds_Å": {"O1–C2": 1.27, "C2–H3": 1.1, "C2–O4": 1.27, "O4–H5": 1.15}, "bader_charge_e": -1.0, "bader_charges_e": {"O1": -1.15, "C2": 1.57, "H3": 0.1, "O4": -1.13, "H5": 0.63, "O6": -1.01}, "work_function_eV": {"clean": 4.87, "with_it": 4.59}, "d_band_centre_of_the_bonded_atoms_when_clean_eV": -1.38, "largest_move_of_a_slab_atom_Å": 0.08, "wavenumbers_cm-1": "406i 49 99 136 243 269 294 306 348 713 871 972 1183 1302 1333 1430 1624 2989", "structure_Å": "O1 0.00 0.00 1.70; C2 0.66 0.33 2.73; H3 0.79 -0.43 3.52; O4 1.18 1.47 2.94; H5 1.06 2.18 2.04; O6 0.88 2.80 0.93; Ru(s) -0.07 1.25 -0.11; Ru(s) 0.28 -1.37 -0.13; Ru(s) 1.96 2.88 -0.86; Ru(s) -0.37 4.05 -0.11"}}, "run_times": ["a search for a fragment's poses with the learned potential PET-MAD (85 atoms): 499 s on 16 vCPUs (AMD EPYC).", "a search for a step's saddles with the learned potential PET-MAD (86 atoms): 2,509 s on 16 vCPUs (Intel Xeon).", "rev-vdW-DF2 search for a saddle and its ends in our DFT code, with the learned potential PET-MAD choosing the steps, 2 runs (86 atoms): 160 to 520 s each on 16 vCPUs (AMD EPYC).", "rev-vdW-DF2 relaxation of a slab in our DFT code (80 atoms): 45 s on 16 vCPUs (AMD EPYC).", "rev-vdW-DF2 single point on a slab in our DFT code, with a search for lower electronic states, 3 runs (80 to 86 atoms): 31 to 1,523 s each on 16 vCPUs (AMD EPYC, Intel Xeon).", "r²SCAN+rVV10 single point on a slab in our DFT code, with a search for lower electronic states, 2 runs (80 to 86 atoms): 170 to 347 s each on 16 vCPUs (AMD EPYC, Intel Xeon).", "optB88-vdW single point on a slab in our DFT code, with a search for lower electronic states, 2 runs (80 to 86 atoms): 45 to 102 s each on 16 vCPUs (AMD EPYC, Intel Xeon).", "RPBE single point on a slab in our DFT code, with a search for lower electronic states, 2 runs (80 to 86 atoms): 39 to 182 s each on 16 vCPUs (AMD EPYC, Intel Xeon).", "searches for saddles and their ends with a learned potential, and not DFT (86 atoms): 26 s on one shared H100.", "rev-vdW-DF2 force constants of an adsorbate by finite differences in our DFT code (86 atoms): 824 s on 16 vCPUs (AMD EPYC)."]}